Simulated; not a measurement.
{"formula": "Mg3ZrPt4", "space_group": "P4/mmm", "property": "orbital make-up of the electronic states", "method": {"name": "r²SCAN, with Löwdin's projections of the states", "program": "our DFT code", "known_error": "In our tests on 61 crystals, our DFT code and VASP agreed within 0.05 eV on a centre and 1 point on a share nine times in ten, but another choice of orbitals often changes a share by 10 to 60% of itself, and typically moves a centre by 0.1 eV, or by 0.3 for an early metal's d and 0.7 for a metal's p."}, "notes": ["Our DFT code projects the states on free atoms' orbitals, made orthogonal by Löwdin's method, and our own script averages over energy, so counts and shares are approximate.", "A shell's centre is the mean energy of the middle 80% of its filled states, over all its element's atoms, and its marks are the means around their 10% and 90% points. Its count includes its share of the bonds, so a formally empty shell has one too.", "Energies are from the Fermi level, and states are counted down to −12 eV, or −17 for Zr 4d. A shell may have gaps between its marks, so its centre is a mean and needn't be a level. Weight in a distant band can pull a mark far out, and the centre too.", "Densities of states are of both spins, and are converged to about 5%, except beside narrow peaks and in dips. Those at the Fermi level are averaged over about 0.1 eV, so beside a steep edge they take in its tail.", "The rest of the states lies in shells that aren't named, such as most elements' outer s, or in no orbital, as between the atoms. Most metals' empty p shells aren't projected on, so their neighbours' counts and shares take in part of that weight.", "These states are calculated without spin–orbit coupling, which would split Pt 5d."], "caution": "The crystal's structure or ground state is in some doubt; see the notes after the results.", "values": {"filled_shells": {"Zr 4d": {"electrons_per_atom": 3.0, "centre_eV": -2.89, "lower_mark_eV": -5.5, "upper_mark_eV": -0.3}, "Pt 5d": {"electrons_per_atom": 9.3, "centre_eV": -3.65, "lower_mark_eV": -5.2, "upper_mark_eV": -2.1}}, "states_at_the_fermi_level_per_eV_per_atom": 0.33, "mean_states_per_eV_per_atom_in_ranges_from_the_fermi_level": {"−1.5 to 0 eV": 0.33, "−0.3 to 0 eV": 0.31, "0 to 0.3 eV": 0.41, "0 to 1.5 eV": 0.44}, "shares_at_the_fermi_level_percent": {"Zr 4d": 35, "Pt 5d": 28, "the rest": 37}, "states_at_the_fermi_level_per_eV_per_atom_of_its_element": {"Zr 4d": 0.93, "Pt 5d": 0.19}}, "structure": {"cell": {"a": 3.045, "c": 13.92}, "sites": [["Mg", "1a", 0, 0, 0], ["Mg", "2g", 0, 0, 0.2386], ["Zr", "1b", 0, 0, 0.5], ["Pt", "2h", 0.5, 0.5, 0.1196], ["Pt", "2h", 0.5, 0.5, 0.3629]], "relaxed_in": "r²SCAN", "starting_structure": "a guess, made by putting other elements into a known structure and scaling its cell"}, "ground_state": {"method": "r²SCAN", "program": "our DFT code", "energy_above_hull_meV_per_atom": 48, "magnetic_order": "antiferromagnetic", "kind_of_order_is_decided_in_this_method": false}, "notes_on_the_results": {"notes": ["Within 1.5 eV of the Fermi level the density of states, per eV and atom and averaged over about 0.1 eV, is highest (0.58) at +0.45 eV. Within 1.5 eV of the Fermi level it is lowest (0.30) at −0.05 eV.", "The remaining notes are on the crystal's structure and ground state.", "Another structure of this formula, one from Alexandria in space group Pmma, lies 41 meV per atom below the crystal.", "The magnetic order is undecided, since the lowest states are too close to rank with confidence. DFT often gives a metal weak moments that the real one lacks, so this one's may not be real."]}, "run_times": {"this_property": ["Our DFT code, r²SCAN single point with density of states (16 atoms, 432 k-points, 1,452-point k-mesh for the density of states, spin-polarised): 43 s on 16 vCPUs (AMD EPYC)."]}}